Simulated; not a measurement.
{"defect": "a vacancy of O", "passivant": "H", "place": "5.9 Å into the orthorhombic Hf₀.₅Zr₀.₅O₂ from interface 1, orthorhombic Hf₀.₅Zr₀.₅O₂(100) under amorphous SiO₂", "stack": "orthorhombic Hf₀.₅Zr₀.₅O₂(100) on amorphous SiO₂", "series": ["the passivants of one O vacancy (at O57, a vacancy of O) in a stack of orthorhombic Hf₀.₅Zr₀.₅O₂(100) on amorphous SiO₂, by the passivant", "H at the O vacancy of orthorhombic Hf₀.₅Zr₀.₅O₂ in a stack of orthorhombic Hf₀.₅Zr₀.₅O₂(100) on amorphous SiO₂, by its depth at interface 1, orthorhombic Hf₀.₅Zr₀.₅O₂(100) under amorphous SiO₂"], "model": "The clean cell has 261 atoms and is 11.3 × 11.3 Å in the plane. It repeats 13 Å of orthorhombic Hf₀.₅Zr₀.₅O₂ and 13 Å of amorphous SiO₂, with no vacuum. The periodic stack has 13 Å of orthorhombic Hf₀.₅Zr₀.₅O₂(100), at its own lattice, and 13 Å of amorphous SiO₂, with two abrupt interfaces and no hydrogen. The crystal's longest axis is normal to the interfaces, so it is polarised along them, and not across them. The glass was melted and quenched between the crystal's faces, with springs to keep the crystal whole, on the learned potential NEP89, and then annealed on the learned potential PET-MAD, while a restraint kept the layers from polarising along the normal. This one was chosen from 8 that r²SCAN relaxed, by their energies, gaps, built-in fields and odd coordinations. It was made with Hf, of which Zr then replaced half, in an ordered pattern. r²SCAN aged it by keeping whichever of 252 local disturbances lowered it, and relaxed its atoms and its period. It is one model of many possible local structures.", "method": "Plane-wave PAW DFT in our DFT code, with waves that fade out about a cutoff of 510 eV and end at 561, the one k-point (¼, ¼, ¼) and 0.01 eV of Gaussian smearing. The meta-GGA r²SCAN and the screened hybrid HSE06 each relaxed all the atoms, at a fixed lattice. The learned potential PET-MAD, which knows no charge, relaxed 34 starts of the bare defect and 46 with the passivant, and proposed their forms. Rough neutral single points, and then the relaxed states' orbitals, suggested which charges could be stable with the Fermi level between about -0.2 and 5.8 eV on HSE06's scale below. No charge past ±4 was tried, nor past ±2 in a cell that differs from the clean one only by an O atom or an added H. r²SCAN relaxed the likeliest forms, and any that were built by rule, with the charge +2, +1, 0, −1 or −2 when bare and +3, +2, +1, 0 or −1 with the passivant. In each charge that the bare defect or the passivated one held, it also relaxed any new form among the lowest two that another learned potential found from those forms and 32 or more distortions. For the bare and the passivated defect that search had two rounds, whose starts and forms are counted together, repeats included. The second had more and other distortions, and handed up to twice as many forms to r²SCAN. HSE06 relaxed the lowest of them, and further starts. Each charge's lowest state was then solved again with a free spin and a search for lower electronic states. A charge counts only if it stays at the defect, and its periodic images are removed by this study's own solution of Komsa and Pasquarello's model for layered dielectrics. The single points are only of the charges that HSE06 holds. So small a cell can't show a shallow level. A layer's band edges are calculated apart, in the same functional on a k-mesh, and lined up by the potential at its inner atoms. They are the bulk material's, and lack a thin layer's confinement, though a monolayer's are those of the lone sheet. A crystal's have r²SCAN's shift from spin–orbit coupling, which nothing else has, and a glass's lie in the tails of its bands. No energy has vibrations or temperature.", "known_errors": "Against 10 measured activation energies of H₂'s reaction with dangling bonds and of the H's loss, with zero-point terms, HSE06 was 0.35 eV off on average (16% of their size). That missed our marks, but beat predicting no change between like cases. The others' mean misses were: HISS 0.36 eV (17%), r²SCAN 0.39 eV (18%). At the Si and Ge of a channel, its barriers counted from H₂ in the gas were on average 0.33 eV too low (21%), and its energies to free an H atom 0.48 eV too high (18%). Some of the measured barriers count from H₂ dissolved in the oxide, which could move that first error by 0.1 eV (6%) either way. Those are all in Si, SiGe, SiC or SiO₂, and no other material's, passivant's or step's energy was checked. r²SCAN's anharmonic X–H stretches were on average 2.6% from 12 measured ones, some of them on free surfaces. That failed our check, as it did no better between like cases than predicting no change. Against 10 measured levels of dangling bonds at Si and SiC under SiO₂, HSE06 was 0.58 eV off on average (28% of the gap). That failed our check, as it did no better between like cases than predicting no change. On Si its +1/0 levels were on average 0.31 eV too low (28%), and its 0/−1 levels 0.13 eV too high (12%). On SiC those of a C adatom over a second-layer C, which may not be the measured centre, were 2.01 eV too high (62%). Against 46 measured levels of main-group defects in bulk crystals, placed in the middle of such stacks' channels, HSE06 gave a value for 43, and was 0.13 eV off on average (7% of the gap). That missed our marks, but beat predicting no change between like cases. Against 24 measured levels of transition metals placed likewise, HSE06 was 0.18 eV off on average (13% of the gap). That passed our check. Against 9 measured levels in insulators, which are less surely assigned, HSE06 gave a value for 7, and was 0.54 eV off on average (8% of the insulator's calculated gap), mostly too low. That missed our marks, but beat predicting no change between like cases. Against 36 measured valence offsets at insulators, HSE06 was 0.73 eV off on average (36% of their size), mostly too low. That missed our marks, but beat predicting no change between like cases. HSE06's isotropic hyperfine couplings were a median of 22% from 9 measured ones. That missed our marks, but beat predicting no change between like cases. A 4×4 k-mesh moved r²SCAN's formation energies of seven defects by up to 0.03 eV (about 1%) in a stack on Si that is 12 Å wide, and a Si vacancy's by 0.18 eV (about 5%) in one of 11 Å. The search for forms had one round unless the method says two, and it can miss a lower one, above all in a glass. After one round, a harder search put some charge over 0.1 eV lower in r²SCAN in 18 of 70 random defects, by 0.55 eV on average (19% of those formation energies) and up to 1.3. After two, a third round did so in 8 of 50 others, by 0.47 eV on average (23% of those formation energies) and up to 1.0. A state with fewer than two unpaired electrons had our DFT code's light search for lower electronic states, and its standard one lowered none of 180 such states. In 139 defects, VASP's r²SCAN levels on the same structures differed by 0.02 eV on average (0.8% of the first layer's HSE06 gap). In 73 cases drawn at random, a wider search from another seed found a passivated form over 0.1 eV lower in r²SCAN for 21, by up to 3.44 eV (74% of its binding energy). In 69 cases, VASP's r²SCAN binding energy on the same structures differed by 0.03 eV on average (0.5%).", "notes": ["In HSE06's charge +3 the passivant has left the vacancy's neighbours, and bonds only to O81. That charge's energies and levels are those of the open vacancy with the passivant beside it.", "In HSE06's charge +2 the passivant has left the vacancy's neighbours, and bonds only to O81. That charge's energies and levels are those of the open vacancy with the passivant beside it.", "The lone interstitial: In HSE06's charge +1 it brings the new bond O94–H262. In HSE06's charge −1 it brings the new bonds Hf30–H262, Zr34–H262 and Hf40–O55.", "With the passivant: In r²SCAN charge +3 lies 0.27 eV lower, by its relaxation alone, once the defect has moved to a site nearby, which isn't counted here.", "With the passivant: In charge +3 it lies 4.0 Å into the orthorhombic Hf₀.₅Zr₀.₅O₂ from interface 1, orthorhombic Hf₀.₅Zr₀.₅O₂(100) under amorphous SiO₂.", "With the passivant: In charge +2 it lies 3.9 Å into the orthorhombic Hf₀.₅Zr₀.₅O₂ from interface 1, orthorhombic Hf₀.₅Zr₀.₅O₂(100) under amorphous SiO₂.", "The interstitial H that some binding energies count from isn't at the named place in every charge. In HSE06 its charge +1 lies 4.1 Å into the orthorhombic Hf₀.₅Zr₀.₅O₂."], "conventions": "Edges, levels and orbitals count from each functional's own valence edge of orthorhombic Hf₀.₅Zr₀.₅O₂, where that layer comes nearest to the bare defect, though a lone interstitial inside that layer counts from the edge at its own place. A built-in field makes that edge vary with depth, which moves any energy that changes the charge. A binding energy is what it takes to remove the passivant, and a reaction energy is negative where passivation gives energy off. An energy at an edge or at mid-gap has the Fermi level there in orthorhombic Hf₀.₅Zr₀.₅O₂, and each defect in its lowest held charge. Atoms keep their numbers in the clean stack, added ones follow those, and z runs across the layers. Each near atom is at its periodic image nearest the defect, so a bond may cross the cell's edge. An IAO charge is an atom's charge in our DFT code's intrinsic atomic orbitals.", "band_edges_eV": {"HSE06": {"orthorhombic Hf₀.₅Zr₀.₅O₂": {"valence": 0.0, "conduction": 5.57}, "amorphous SiO₂": {"valence": -0.65, "conduction": 6.82}}, "HISS": {"orthorhombic Hf₀.₅Zr₀.₅O₂": {"valence": 0.0, "conduction": 6.44}, "amorphous SiO₂": {"valence": -0.7, "conduction": 7.84}}, "TASK": {"orthorhombic Hf₀.₅Zr₀.₅O₂": {"valence": 0.0, "conduction": 5.2}, "amorphous SiO₂": {"valence": -0.65, "conduction": 7.85}}, "r²SCAN": {"orthorhombic Hf₀.₅Zr₀.₅O₂": {"valence": 0.0, "conduction": 4.45}, "amorphous SiO₂": {"valence": -0.57, "conduction": 5.79}}, "G₀W₀ from HSE06, in the bulk crystal, on HSE06's scale, with no like correction to the defect's levels": {"known_error": "G₀W₀'s edges aren't shown to be better than the hybrids'. It has no vertex terms or vibrations, its gap of Si is 1.41 eV, or 26% over the 1.12 measured at room temperature, and a start from r²SCAN made seven crystals' gaps 6 to 15% narrower.", "orthorhombic Hf₀.₅Zr₀.₅O₂": {"valence": -0.77, "conduction": 5.62}}}, "binding_energy_eV": {"against a free H atom": {"with both in charge +2": {"HSE06": 1.26, "HISS": 1.23, "r²SCAN": 1.34}, "with both in charge +1": {"HSE06": 3.66, "HISS": 3.77, "r²SCAN": 3.75}, "with both in charge 0": {"HSE06": 2.85, "HISS": 2.88, "r²SCAN": 3.03}, "with both in charge −1": {"HSE06": 3.06, "HISS": 3.09, "r²SCAN": 3.19}, "at the valence edge": {"HSE06": 4.86, "HISS": 5.43, "r²SCAN": 4.13}, "at mid-gap": {"HSE06": 2.81, "HISS": 2.75, "r²SCAN": 3.16}, "at the conduction edge": {"HSE06": 2.63, "HISS": 2.6, "r²SCAN": 3.07}}, "against interstitial H, as found at one place 6.2 Å into the orthorhombic Hf₀.₅Zr₀.₅O₂": {"at the valence edge, where HSE06 gives that the charge +1": {"HSE06": -0.18, "r²SCAN": -0.14}, "at mid-gap, where HSE06 gives that the charge +1": {"HSE06": 0.55, "r²SCAN": 1.11}, "at the conduction edge, where HSE06 gives that the charge −1": {"HSE06": -0.18, "r²SCAN": 0.46}}}, "reaction_energy_at_mid-gap_eV": {"exchanging atoms with H₂ molecules": {"HSE06": -0.54, "HISS": -0.49, "r²SCAN": -0.82}}, "effect on the gap of orthorhombic Hf₀.₅Zr₀.₅O₂": {"bare, it has a deep level in the gap; with the passivant, it has a deep level in the gap, but in charge +3 the passivant has left the vacancy": ["HSE06", "HISS", "TASK", "r²SCAN"]}, "lowest_held_charges_as_the_Fermi_level_rises_through_that_gap": {"bare": {"HSE06": ["+2", "+1", "0", "−1", "−2"], "HISS": ["+2", "+1", "0", "−1", "−2"], "TASK": ["+2", "+1", "0", "−1", "−2"], "r²SCAN": ["+2", "+1", "0", "−1", "−2"]}, "passivated": {"HSE06": ["+3", "+1", "−1"], "HISS": ["+3", "+1", "−1"], "TASK": ["+3", "+1", "−1"], "r²SCAN": ["+3", "+1", "0", "−1"]}}, "charge_transition_levels_eV": {"bare": {"+2/+1": {"HSE06": 3.64, "HISS": 4.25, "TASK": 3.18, "r²SCAN": 2.82}, "+1/0": {"HSE06": 4.08, "HISS": 4.74, "TASK": 3.7, "r²SCAN": 3.33}, "0/−1": {"HSE06": 5.06, "HISS": 5.8, "TASK": 4.63, "r²SCAN": 4.21}, "−1/−2": {"HSE06": 5.14, "HISS": 5.95, "TASK": 4.66, "r²SCAN": 4.33}}, "passivated": {"+3/+2, which are never the lowest together in HSE06": {"HSE06": 3.6, "HISS": 4.2, "TASK": 3.13, "r²SCAN": 2.78}, "+3/+1": {"HSE06": 2.42, "HISS": 2.95, "TASK": 1.77, "r²SCAN": 1.6}, "+2/+1, which are never the lowest together in HSE06": {"HSE06": 1.24, "HISS": 1.71, "TASK": 0.42, "r²SCAN": 0.41}, "+1/0, which are never the lowest together in HSE06": {"HSE06": 4.89, "HISS": 5.63, "TASK": 4.55, "r²SCAN": 4.05}, "+1/−1": {"HSE06": 4.87, "HISS": 5.61, "TASK": 4.48, "r²SCAN": 4.05}, "0/−1, which are never the lowest together in HSE06": {"HSE06": 4.84, "HISS": 5.59, "TASK": 4.41, "r²SCAN": 4.05}}}, "agreement_of_the_functionals": {"spread_of_the_binding_energy_at_mid-gap": "0.41 eV, or 15% of HSE06's binding energy", "all_give_the_reaction_with_the_elements_one_sign": true}, "bare_at_mid-gap_in_HSE06": [{"charge": "+2", "net_spin_moment_mu_B": 0, "atoms": [{"atom": "Zr23", "bonds_angstrom": {"O76": 2.014, "O62": 2.073, "O70": 2.087, "O86": 2.122, "O52": 2.138, "O73": 2.201}, "iao_charge": 1.58, "iao_charge_in_the_clean_stack": 1.62}, {"atom": "Hf27", "bonds_angstrom": {"O54": 2.015, "O67": 2.049, "O78": 2.072, "O69": 2.11, "O81": 2.147, "O77": 2.163}, "iao_charge": 1.53, "iao_charge_in_the_clean_stack": 1.54}, {"atom": "Zr32", "bonds_angstrom": {"O94": 1.973, "O107": 2.024, "O77": 2.11, "O90": 2.112, "O120": 2.179, "O66": 2.226}, "iao_charge": 1.58, "iao_charge_in_the_clean_stack": 1.62}], "distances_across_the_defect_angstrom": {"Hf27–Zr32": 3.83, "Zr23–Hf27": 4.11, "Zr23–Zr32": 4.12}, "largest_move_of_a_host_atom_angstrom": {"within 5 Å": 0.38, "beyond": 0.2}, "localised_orbitals": [{"eV": 4.65, "spin": "both", "filling": 0.0, "share_on_the_near_atoms": 0.83, "largest_shares": {"Zr23": 0.21, "Zr32": 0.11, "Hf27": 0.1, "O77": 0.08}}], "included_correction_for_periodic_images_eV": 0.01}], "passivated_in_HSE06": [{"charge": "+3", "net_spin_moment_mu_B": 0, "atoms": [{"atom": "H262", "bonds_angstrom": {"O81": 0.966}, "iao_charge": 0.36}], "new_bonds_angstrom": {"O81–H262": 0.97}, "largest_move_of_a_host_atom_angstrom": {"within 5 Å": 0.41, "beyond": 0.19}, "localised_orbitals": [{"eV": 4.59, "spin": "both", "filling": 0.0, "share_on_the_near_atoms": 0.38, "largest_shares": {"Zr23": 0.21, "Zr32": 0.12, "Hf27": 0.08, "O77": 0.08}}], "included_correction_for_periodic_images_eV": 0.02}, {"charge": "+2", "net_spin_moment_mu_B": 1, "atoms": [{"atom": "H262", "bonds_angstrom": {"O81": 0.967}, "iao_charge": 0.36}, {"atom": "Zr23", "bonds_angstrom": {"O62": 2.085, "O70": 2.111, "O76": 2.113, "O52": 2.148, "O86": 2.155, "O73": 2.249}, "iao_charge": 1.47, "iao_charge_in_the_clean_stack": 1.62}], "new_bonds_angstrom": {"O81–H262": 0.97}, "largest_move_of_a_host_atom_angstrom": {"within 5 Å": 0.2, "beyond": 0.19}, "hirshfeld_spins": {"Zr23": 0.29, "Zr32": 0.23, "Hf27": 0.16}, "hyperfine_couplings_MHz": [{"atom": "Zr23", "isotope": "Zr-91", "isotropic": -124.7, "principal_values": [-158.0, -109.4, -106.8]}, {"atom": "Zr32", "isotope": "Zr-91", "isotropic": -52.1, "principal_values": [-73.4, -42.9, -40.1]}, {"atom": "Hf27", "isotope": "Hf-177", "isotropic": 49.0, "principal_values": [42.9, 44.1, 60.1]}, {"atom": "O77", "isotope": "O-17", "isotropic": -11.3, "principal_values": [-19.0, -7.5, -7.3]}], "localised_orbitals": [{"eV": 2.73, "spin": "up", "filling": 1.0, "share_on_the_near_atoms": 0.45, "largest_shares": {"Zr23": 0.24, "Zr32": 0.17, "Hf27": 0.11, "O77": 0.07}}, {"eV": 4.69, "spin": "down", "filling": 0.0, "share_on_the_near_atoms": 0.44, "largest_shares": {"Zr23": 0.2, "Zr32": 0.17, "Hf27": 0.12, "O77": 0.06}}], "included_correction_for_periodic_images_eV": 0.02}, {"charge": "+1", "net_spin_moment_mu_B": 0, "atoms": [{"atom": "H262", "bonds_angstrom": {"Zr23": 2.122, "Hf27": 2.214, "Zr32": 2.238}, "bond_angles_degrees": [106.4, 125.8, 126.9], "iao_charge": -0.36}], "new_bonds_angstrom": {"Zr23–H262": 2.12, "Hf27–H262": 2.21, "Zr32–H262": 2.24}, "largest_move_of_a_host_atom_angstrom": {"within 5 Å": 0.12, "beyond": 0.06}, "included_correction_for_periodic_images_eV": 0.0, "near_atoms_angstrom": {"H262": [-0.04, -0.26, -0.02], "Hf27": [1.73, 0.96, -0.56], "Zr23": [-1.98, -0.15, -0.89], "Zr32": [0.49, -1.34, 1.86], "O77": [2.2, -0.76, 0.72], "O81": [1.06, 2.04, 1.16], "O94": [-0.73, 0.1, 2.49], "O86": [-0.61, 0.03, -2.55], "O73": [-2.15, 1.44, 0.68], "O54": [0.49, 2.3, -1.44], "O69": [1.99, -0.68, -1.87], "O90": [-1.22, -2.5, 1.27], "O52": [-1.76, -2.22, -1.4], "Hf38": [-0.75, 2.2, 2.14], "O66": [1.15, -3.06, 0.6], "O70": [-3.34, -0.85, 0.56], "O62": [-2.55, 1.58, -1.89]}}, {"charge": "0", "net_spin_moment_mu_B": 1, "atoms": [{"atom": "H262", "bonds_angstrom": {"Hf27": 2.055, "Zr23": 2.061, "Zr32": 2.281}, "bond_angles_degrees": [109.4, 115.7, 134.3], "iao_charge": -0.32}, {"atom": "Zr23", "bonds_angstrom": {"H262": 2.061, "O70": 2.133, "O52": 2.162, "O86": 2.164, "O62": 2.176, "O76": 2.193, "O73": 2.321}, "iao_charge": 1.41, "iao_charge_in_the_clean_stack": 1.62}], "new_bonds_angstrom": {"Zr23–H262": 2.06, "Hf27–H262": 2.05, "Zr32–H262": 2.28}, "largest_move_of_a_host_atom_angstrom": {"within 5 Å": 0.12, "beyond": 0.04}, "hirshfeld_spins": {"Zr23": 0.34, "Zr32": 0.21, "Hf28": 0.09}, "hyperfine_couplings_MHz": [{"atom": "Zr23", "isotope": "Zr-91", "isotropic": 31.5, "principal_values": [11.9, 28.2, 54.4]}, {"atom": "Hf27", "isotope": "Hf-177", "isotropic": 36.9, "principal_values": [34.9, 35.7, 40.2]}, {"atom": "H262", "isotope": "H-1", "isotropic": -22.7, "principal_values": [-35.8, -23.8, -8.4]}, {"atom": "O90", "isotope": "O-17", "isotropic": -10.6, "principal_values": [-21.7, -5.5, -4.7]}], "localised_orbitals": [{"eV": 4.16, "spin": "up", "filling": 1.0, "share_on_the_near_atoms": 0.82, "largest_shares": {"Zr23": 0.24, "H262": 0.17, "Zr32": 0.14, "O90": 0.06}}], "included_correction_for_periodic_images_eV": 0.0}, {"charge": "−1", "net_spin_moment_mu_B": 0, "atoms": [{"atom": "H262", "bonds_angstrom": {"Hf27": 1.998, "Zr23": 2.025, "Zr32": 2.301}, "bond_angles_degrees": [105.6, 109.3, 137.0], "iao_charge": -0.3}], "new_bonds_angstrom": {"Zr23–H262": 2.03, "Hf27–H262": 2.0, "Zr32–H262": 2.3}, "largest_move_of_a_host_atom_angstrom": {"within 5 Å": 0.29, "beyond": 0.09}, "localised_orbitals": [{"eV": 4.13, "spin": "both", "filling": 1.0, "share_on_the_near_atoms": 0.76, "largest_shares": {"Zr23": 0.2, "Zr32": 0.19, "H262": 0.13, "Hf28": 0.11}}], "included_correction_for_periodic_images_eV": 0.01}], "hydrogen's_vibrations_in_r²SCAN": {"charge": "+1", "harmonic_modes_of_its_H_with_all_other_atoms_held_per_cm": [760, 986, 1330], "their_zero_point_energy_eV": {"H": 0.191, "D": 0.135}}, "higher_forms_with_the_passivant": {"charge +3": {"r²SCAN": [{"eV_higher": 0.21, "net_spin_moment_mu_B": 0, "new_bonds_angstrom": {"Zr31–H262": 2.38, "Hf38–H262": 2.28, "O130–H262": 0.98}}, {"eV_higher": 0.37, "net_spin_moment_mu_B": 0, "new_bonds_angstrom": {"O90–H262": 0.98}}, {"eV_higher": 0.5, "net_spin_moment_mu_B": 0, "new_bonds_angstrom": {"Hf18–H262": 2.32, "O86–H262": 0.98}}]}, "charge +2": {"r²SCAN": [{"eV_higher": 0.1, "net_spin_moment_mu_B": 1, "new_bonds_angstrom": {"O94–H262": 0.98}}, {"eV_higher": 0.2, "net_spin_moment_mu_B": 1, "new_bonds_angstrom": {"O90–H262": 0.98}}, {"eV_higher": 0.27, "net_spin_moment_mu_B": 1, "new_bonds_angstrom": {"Hf27–H262": 2.44, "O86–H262": 0.99}}]}, "charge +1": {"r²SCAN": [{"eV_higher": 2.81, "net_spin_moment_mu_B": 0, "new_bonds_angstrom": {"O86–H262": 0.98}, "broken_bonds_angstrom": {"Hf10–O114": 3.24}}, {"eV_higher": 2.85, "net_spin_moment_mu_B": 0, "new_bonds_angstrom": {"O81–H262": 0.97}}]}, "charge 0": {"r²SCAN": [{"eV_higher": 2.79, "net_spin_moment_mu_B": 1, "new_bonds_angstrom": {"O90–H262": 0.97}}, {"eV_higher": 2.88, "net_spin_moment_mu_B": 1, "new_bonds_angstrom": {"O86–H262": 0.98}, "broken_bonds_angstrom": {"Hf10–O114": 3.2}}, {"eV_higher": 2.91, "net_spin_moment_mu_B": 1, "new_bonds_angstrom": {"O81–H262": 0.97}}]}, "charge −1": {"r²SCAN": [{"eV_higher": 0.26, "net_spin_moment_mu_B": 0, "new_bonds_angstrom": {"Zr23–H262": 2.04, "Hf28–H262": 2.27, "Zr32–H262": 2.02}}, {"eV_higher": 0.85, "net_spin_moment_mu_B": 0, "new_bonds_angstrom": {"Zr23–H262": 1.82, "Zr32–H262": 1.83}}, {"eV_higher": 2.87, "net_spin_moment_mu_B": 0, "new_bonds_angstrom": {"O90–H262": 0.97}}, {"eV_higher": 3.03, "net_spin_moment_mu_B": 0, "new_bonds_angstrom": {"O86–H262": 0.98}, "broken_bonds_angstrom": {"Hf10–O114": 3.17}}, {"eV_higher": 3.14, "net_spin_moment_mu_B": 0, "new_bonds_angstrom": {"O81–H262": 0.97}}]}}, "run_times": ["r²SCAN relaxation in our DFT code, 70 runs (260 to 262 atoms): 116 to 2,244 s each on 16 vCPUs (AMD EPYC, AMD EPYC 9755, Intel Xeon, Intel Xeon 6975P-C, Intel Xeon Platinum 8375C, Intel Xeon Platinum 8488C).", "search of the defect's forms with the learned potential PET-MAD, 6 runs (260 to 262 atoms): 135 to 366 s each on 16 vCPUs (AMD EPYC, Intel Xeon).", "r²SCAN single point with a search for lower states in our DFT code, 18 runs (260 to 262 atoms): 239 to 1,888 s each on 16 vCPUs (AMD EPYC, AMD EPYC 9755, Intel Xeon, Intel Xeon 6975P-C).", "r²SCAN rough single points on the proposed forms in our DFT code, 11 runs (260 to 262 atoms): 110 to 697 s each on 16 vCPUs (AMD EPYC, AMD EPYC 9755, Intel Xeon, Intel Xeon 6975P-C).", "relaxations with a learned potential, and not DFT, 27 runs (260 to 262 atoms): 5 to 14 s each on one shared H100.", "HSE06 relaxation in our DFT code, 11 runs (260 to 262 atoms): 524 to 2,090 s each on 16 vCPUs (AMD EPYC, Intel Xeon).", "HSE06 single point with a search for lower states in our DFT code (261 atoms): 51 s on one H200.", "HSE06 relaxation in our DFT code, 7 runs (260 to 262 atoms): 668 to 3,422 s each on 32 vCPUs (AMD EPYC, Intel Xeon).", "HSE06 single point with a search for lower states in our DFT code, 5 runs (260 atoms): 51 to 90 s each on one H100.", "HISS single point with a search for lower states in our DFT code, 11 runs (260 to 261 atoms): 67 to 186 s each on one H100.", "TASK single point with a search for lower states in our DFT code, 10 runs (260 to 261 atoms): 18 to 41 s each on one H100.", "TASK single point with a search for lower states in our DFT code (261 atoms): 261 s on 16 vCPUs (AMD EPYC).", "HSE06 single point with a search for lower states in our DFT code, 8 runs (261 to 262 atoms): 1,156 to 3,235 s each on 32 vCPUs (AMD EPYC, Intel Xeon).", "r²SCAN displacements of hydrogen in our DFT code (261 atoms): 184 s on 16 vCPUs (AMD EPYC).", "r²SCAN relaxation in our DFT code, 8 runs (262 atoms): 14 to 18 s each on one H100."]}